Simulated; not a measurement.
{"material": "amorphous Al₅₅Na₂₇Zr₁₈ oxide", "family": "silicate glasses and oxynitrides", "design": {"base": "Al", "second": "Zr", "second_percent": 18, "third": "Na", "third_percent": 27, "fourth": null, "fourth_percent": 0, "nitrogen": 0}, "nominal_atomic_percent": {"Al": 23.71, "Na": 11.64, "O": 56.9, "Zr": 7.76}, "method": "The learned potential PET-MAD-S 1.6 cooled 6 melts of about 102 atoms (starting temperature 3200 to 3800 K) at 71 to 84 K/ps, with its pressure corrected to DFT's, to 45% of their starting temperature, and then to 300 K in a few ps. r²SCAN+rVV10 then relaxed each glass's atoms and volume at 0 K. Springs kept the hot anions from pairing. So fast a quench leaves more disorder than a real glass has, and the composition may really crystallise or unmix. VASP then calculated the cells in r²SCAN+rVV10 at one k-point, without spin. A cell counts as relaxed if no force is over 0.15 eV/Å. A learned potential proposes how the ions follow a strain or a field, and directions in which it slides are pinned. That can leave one cell's modulus a fifth too high. The moduli are Voigt's averages, an upper bound. Neighbours are counted within 1.32 times the cation's usual distance to its three nearest anions, and their means are over the cations. The mean bond length averages each kind of bond's median. The formation energy is from the elements' crystals and molecules, whose runs had their own cutoff and k-meshes, with no correction. The electrons' responses are plain r²SCAN's. The spectrum is of independent electrons on a finer mesh, with the empty bands raised by HSE06's shift. Tauc's line is fitted where α is 30,000 to 200,000 per cm, and no gap is given where it ends well below the cells' lowest transitions. The index is at 633 nm, from ε∞ in a finite field, with that spectrum's dispersion.", "check_against_measurements": {"summary": "Against measurements on dense films and bulk glasses of oxides and oxynitrides, this method's mean error, and its root-mean-square error in a change, were: density 1% low and 5% (45 cases); Young's modulus 18% low and 21% (29 cases); index 1% high and 3% (34 cases); dielectric constant κ 3% low and 37% (76 cases); Tauc gap 13% low and 23% (31 cases, and 1 with no value). Over amorphous materials of all sorts, they were 1% high and 2% for 50 bond lengths, and 1% high and 13% for 53 coordination numbers. No formation energy or thermal conductivity was compared.", "properties": {"density": {"bar": "met", "least_change_taken_as_resolved": "12%"}, "Young's modulus": {"bar": "missed, with an error in a change of 21% (23% among films), against a bar of 11% and 64% for predicting no change", "least_change_taken_as_resolved": "26%"}, "refractive index": {"bar": "missed, with an error in a change of 4.1% among films, against a bar of 3.5% and 19% for predicting no change", "least_change_taken_as_resolved": "7%"}, "dielectric constant κ": {"bar": "missed, with an error in a change of 37% (45% among films), against a bar of 15% and 90% for predicting no change", "least_change_taken_as_resolved": "57%"}, "Tauc gap": {"bar": "missed, with an error in a change of 23%, against a bar of 9% and 39% for predicting no change", "least_change_taken_as_resolved": "26%"}, "mean bond length": {"bar": "missed, with an error in a change of 2.7% among films, against a bar of 2% and 22% for predicting no change", "least_change_taken_as_resolved": "4%"}, "mean coordination number": {"bar": "missed, with an error in a change of 13% (15% among films), against a bar of 10% and 69% for predicting no change", "least_change_taken_as_resolved": "17%"}}}, "density_g_per_cm3": {"mean": 3.268, "standard_error": 0.03, "cells": 6}, "youngs_modulus_gpa": {"mean": 96.888, "standard_error": 4.575, "cells": 6}, "refractive_index": {"mean": 1.701, "standard_error": 0.009, "cells": 4}, "static_dielectric_constant": {"mean": 8.94, "standard_error": 0.243, "cells": 4}, "tauc_gap_ev": {"mean": 5.657, "standard_error": 0.083, "cells": 4}, "mean_coordination": {"mean": 4.811, "standard_error": 0.05, "cells": 6}, "mean_bond_length_angstrom": {"mean": 2.039, "standard_error": 0.007, "cells": 6}, "formation_energy_ev_per_atom": {"mean": -3.099, "standard_error": 0.004, "cells": 6}, "reuss_lower_bound_on_youngs_modulus_gpa": 88.724, "neighbours": {"Al": {"O": {"number": 4.228, "median_distance_angstrom": 1.775}}, "Na": {"O": {"number": 5.338, "median_distance_angstrom": 2.415}}, "O": {"Al": {"number": 1.756, "median_distance_angstrom": 1.775}, "Na": {"number": 1.086, "median_distance_angstrom": 2.415}, "Zr": {"number": 0.797, "median_distance_angstrom": 2.106}}, "Zr": {"O": {"number": 5.792, "median_distance_angstrom": 2.106}}}, "spectrum": {"note": "Near and below the gap it includes the defect states that so fast a quench leaves.", "photon_energy_ev": [4.7, 5.2, 5.7, 6.2, 6.7, 7.2, 7.7, 8.2, 8.7], "epsilon_2": [0.0, 0.001, 0.047, 0.231, 0.736, 1.489, 2.122, 2.468, 2.521]}, "notes_on_the_results": {"remarks": ["HSE06's highest filled and lowest empty levels at Γ, which may be a defect's, lie 4.87, 5.22, 5.01, 5.34 eV apart in the cells. It puts the six levels on each side of the gap 1.18 eV further apart, on average, than r²SCAN does.", "Tauc's line is fitted to the cells' mean r²SCAN spectrum of independent electrons, raised by that much, where α is 30,000 to 200,000 cm⁻¹. α first reaches 10,000 cm⁻¹ at 5.80 eV and 100,000 cm⁻¹ at 6.65 eV.", "The cells' own indices are 1.694, 1.684, 1.726, 1.700, and those cells' mean density is 3.274 g/cm³."]}, "run_times": ["melt and quench on the learned potential PET-MAD-S 1.6 (with VASP's single points, to correct its pressure), 6 runs (102 to 103 atoms): 2,884 to 7,005 s each on 4 vCPUs (AMD EPYC, Intel Xeon).", "r²SCAN+rVV10 relaxation in VASP, 6 runs (102 to 103 atoms): 680 to 1,694 s each on 16 vCPUs (AMD EPYC, Intel Xeon).", "r²SCAN response to a field in VASP, 4 runs (102 atoms): 1,024 to 1,764 s each on 16 vCPUs (AMD EPYC, Intel Xeon).", "r²SCAN+rVV10 force constants in VASP, 4 runs (102 atoms): 779 to 1,312 s each on 16 vCPUs (AMD EPYC, Intel Xeon).", "r²SCAN+rVV10 elastic constants in VASP, 6 runs (102 to 103 atoms): 1,297 to 2,092 s each on 16 vCPUs (AMD EPYC, Intel Xeon).", "HSE06 levels in VASP, 4 runs (102 atoms): 119 to 233 s each on 16 vCPUs (Intel Xeon).", "r²SCAN optical spectrum in VASP, 4 runs (102 atoms): 456 to 667 s each on 16 vCPUs (AMD EPYC, Intel Xeon)."]}